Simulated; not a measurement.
{"property": "XPS core-level shifts at a defect", "host": "silicon", "formula": "Si", "space_group": "Fd-3m", "defect": "N on a site of Si next to Sn on a site of Si", "symbol": "N_Si–Sn_Si(-1)", "charge": -1, "series": ["Core-level shifts of N in silicon", "Core-level shifts of Sn in silicon", "Core-level shifts of the host's atoms around a guest on a site of Si next to Sn on a site of Si in silicon"], "method": "Every value is calculated by DFT, and not measured, in the plane-wave PAW program VASP 6.6.1. The cell has 216 sites, on a lattice from r²SCAN in our DFT code, with one mean-value k-point, a cutoff of 410 eV and the PAW files N, Si_GW and Sn_d. The start is the lowest state of this charge in an earlier search of many sites, shapes and spins, in r²SCAN and HSE06. Its relaxation is in the meta-GGA r²SCAN, as a closed shell. That state's bonds, charges and core levels are used to choose at most three atoms, within 5.5 Å of the defect. On that structure, r²SCAN, the screened hybrid HSE06 and the GGA PBEsol give each one's binding energy as the difference of two total energies (ΔSCF), without and with a whole core hole. Its electron leaves the cell, the valence electrons relax, and the atoms and the other core electrons are held. The hole has no spin, and there is no spin–orbit coupling. Such an energy holds a constant of the PAW file, so only its shift is given, from a reference in the same supercell. Our own code aligns each cell with the perfect one by its far atoms' core levels, and takes out the potential of a charged defect's images, as Kumagai and Oba's point charges (Phys. Rev. B 89, 195205) in the crystal's calculated static permittivity. The warm-ups start from neutral atoms' density, which in a charged cell draws a harmless warning from VASP's mixer (BRMIX).", "definitions": "A positive shift is to a higher binding energy. It's that between two peaks of one sample, with one Fermi level, in the limit of few defects. A defect that moves the Fermi level also moves all the peaks together, which isn't counted. A charged defect's own potential is counted, with no screening by free carriers or by a nearby defect of the other sign. The initial-state part is from the Kohn–Sham core level in the ground state, and the screening part is the rest, which is negative where the electrons screen the hole better than at the reference. The final state is the one that an SCF with a closed shell reached, and there are no satellites, widths or intensities. Few atoms lie beside a dilute defect, so a shift doesn't show that its peak could be seen. A small v is a vacancy.", "lab_check": "This method missed its lab check, whose mark was a mean miss of 25%. On 36 shifts of a host's atom with one or two known bonds changed, r²SCAN's mean miss was 0.63 eV, or 56% of the measured shifts' mean size (59% in HSE06 and 52% in PBEsol). Of the 34 that were measured at 0.3 eV or more, it gave 33 the right sign and 1 almost no shift, but it gave the smaller shift of Si–H in silicon the wrong sign. All are lines of O, C, Si, Ge or As, so no metal's line was checked, and none was measured at a lone defect in a bulk crystal. They are of the same bond at a surface, at an interface or in a film, where its strain, screening and charge differ. Our shift was too large in 13 of the 14 where our defect was charged (mostly O–H), and too small in 15 of the 22 where it was neutral. On 6 shifts between two forms of a guest, mostly in heavily doped or implanted samples, r²SCAN's mean miss was 2.55 eV (89%), with every sign right. Most of that miss is from two shifts in SiO₂ between forms of opposite charge, which it made about 2.5 times too large.", "known_error": "In our tests in r²SCAN, a cell about twice as large moved 35 shifts at 16 charged defects by a mean 0.02 eV (1.5% of their mean size) and at most 0.08, and 12 shifts at 6 neutral ones by a mean 0.04 eV (6%) and at most 0.15, at a deep defect in silicon. A cutoff of 600 eV with harder PAW files for the light elements moved 20 shifts by a mean 0.01 eV (0.7%). Like atoms' core levels in the perfect cells differ by up to 0.04 eV, and mostly by under 0.01, so a shift of under 0.1 eV means little. Searching 61 defects again, with three times the random moves, found a lower state at 7 of their 183 stable charges (4%).", "notes": ["With one k-point, atoms that should be alike beside a deep defect in silicon can differ in their places and shifts, and the most shifted of them is the one given. ", "In our tests on a few gas molecules, the frozen core of this PAW file for Si made Si 2p shifts about 10% larger than all-electron ΔSCF's in PySCF with bonds to F or Cl, and about 20% with bonds to O."], "lines": [{"line": "N 1s", "atom": "N1", "which": "the defect's own N", "neighbours_in_r²SCAN": "3 Si at 1.83 to 1.84 Å", "against": "the line of N_Si(-1) in the same crystal", "shift_eV": {"r²SCAN": -0.11, "HSE06": -0.11, "PBEsol": -0.08}, "agreement_between_methods": "The three methods don't settle the sign, as at least one is within 0.1 eV of zero. They span 0.03 eV.", "parts_in_r²SCAN_eV": {"initial_state": -0.03, "screening": -0.08}, "alignment_and_images_included_in_r²SCAN_eV": 0.03, "reference_sites_in_r²SCAN": [{"neighbours": "3 Si at 1.83 Å"}]}, {"line": "Sn 3d", "atom": "Sn2", "which": "the defect's own Sn", "neighbours_in_r²SCAN": "3 Si at 2.55 to 2.56 Å and 1 N at 2.98 Å", "against": "the line of Sn_Si(0) in the same crystal", "shift_eV": {"r²SCAN": -1.02, "HSE06": -1.04, "PBEsol": -0.86}, "agreement_between_methods": "The three methods agree on the sign. They span 0.18 eV, or 18% of their mean size.", "parts_in_r²SCAN_eV": {"initial_state": -0.77, "screening": -0.25}, "alignment_and_images_included_in_r²SCAN_eV": -0.24, "reference_sites_in_r²SCAN": [{"neighbours": "4 Si at 2.53 Å"}]}, {"line": "Si 2p", "atom": "Si5", "which": "the Si whose bonds the defect changes most, or one of several such, which is on or near a site of its own, 1.8 Å from the nearest part of the defect", "neighbours_in_r²SCAN": "1 N at 1.84 Å and 3 Si at 2.36 to 2.43 Å", "against": "the line of Si in the perfect crystal", "shift_eV": {"r²SCAN": 0.63, "HSE06": 0.66, "PBEsol": 0.56}, "agreement_between_methods": "The three methods agree on the sign. They span 0.10 eV, or 16% of their mean size.", "parts_in_r²SCAN_eV": {"initial_state": 0.59, "screening": 0.04}, "alignment_and_images_included_in_r²SCAN_eV": -0.21, "reference_sites_in_r²SCAN": [{"neighbours": "4 Si at 2.36 Å"}]}], "structure_in_r²SCAN": {"shape": "One N lies 0.84 Å from a 4-fold site of Si, with 3 Si at 1.83 to 1.84 Å. One Sn lies on a 4-fold site of Si, with 3 Si at 2.55 to 2.56 Å and 1 N at 2.98 Å. Those two atoms are 2.98 Å apart.", "largest_force_eV_per_Å": 0.04, "triplet_above_the_closed_shell_at_this_structure_and_k_point_eV": 0.58, "nearest_and_most_shifted_atoms": {"columns": "atom, x, y and z (Å from the defect's middle), and initial-state shift (eV; N 1s, Si 2p and Sn 3d) from its own site in the perfect crystal, or for one of the defect's own atoms from its reference", "rows": ["N1 -0.847 0.883 0.847 -0.03", "Sn2 0.848 -0.883 -0.846 -0.77", "Si3 -1.617 1.637 -0.637 +0.59", "Si4 0.636 1.637 1.616 +0.59", "Si5 -1.598 -0.626 1.597 +0.59", "Si6 2.447 -2.436 0.384 -0.57", "Si7 -0.384 -2.435 -2.447 -0.57", "Si8 2.421 0.389 -2.421 -0.53", "Si9 -0.410 3.117 3.102 -0.36", "Si10 -3.103 3.117 0.409 -0.36", "Si11 -3.091 0.421 3.090 -0.35", "Si12 -0.362 2.988 -2.221 -0.10", "Si13 2.220 2.988 0.362 -0.10", "Si14 -2.964 0.372 -2.216 -0.09", "Si15 2.216 0.372 2.964 -0.09", "Si16 -2.961 -2.201 0.353 -0.09"]}, "references": {"N_Si(-1)": "One N lies 0.76 Å from a 4-fold site of Si, with 3 Si at 1.83 Å.", "Sn_Si(0)": "One Sn lies on a 4-fold site of Si, with 4 Si at 2.53 Å."}, "primitive_cell_Å": ["0.0000 2.7221 -2.7221", "-2.7221 -2.7221 0.0000", "0.0000 2.7221 2.7221"], "supercell_matrix": [[-3, -6, -3], [-3, 0, 3], [-3, 0, -3]], "nearest_image_Å": 16.3}, "run_times": ["r²SCAN relaxation in VASP, with core levels and a triplet's single point, 3 runs (216 atoms): 789 to 1,966 s each on 16 vCPUs (AMD EPYC).", "r²SCAN relaxation of the perfect cell in VASP, with core levels and Bader charges (216 atoms): 645 s on 16 vCPUs (AMD EPYC).", "r²SCAN single point in VASP, and its Bader charges in critic2 (216 atoms): 600 s on 16 vCPUs (AMD EPYC).", "r²SCAN single points without a core hole and with each, in VASP, from a semilocal warm-up, 4 runs (216 atoms): 972 to 3,023 s each on 16 vCPUs (AMD EPYC).", "HSE06 single point without a core hole, in VASP, from a semilocal warm-up, 4 runs (216 atoms): 1,399 to 2,178 s each on 16 vCPUs (AMD EPYC, Intel Xeon).", "HSE06 single point with a core hole, in VASP, from a semilocal warm-up, 6 runs (216 atoms): 1,416 to 3,346 s each on 16 vCPUs (AMD EPYC, Intel Xeon).", "PBEsol single points without a core hole and with each, in VASP, from a semilocal warm-up, 4 runs (216 atoms): 415 to 990 s each on 16 vCPUs (AMD EPYC).", "PBEsol single point without a core hole, in VASP, from a semilocal warm-up (216 atoms): 205 s on 16 vCPUs (AMD EPYC)."]}